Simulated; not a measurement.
{"formula": "ZnAlAsSe", "space_group": "R3m", "property": "band gap under pressure", "method": {"name": "r²SCAN, from cells of slightly less and more volume with the shape and atoms relaxed, at 0 K", "program": "dft", "known_error": "In our tests of r²SCAN on nine mostly stiff crystals without moments, the gap's dE/d ln V was on average 1.0 eV from the measured one and its dE/dP 7 meV per GPa, though a soft crystal's error per GPa can be many times that."}, "notes": ["The remaining notes are on the crystal's structure and ground state.", "The gap in r²SCAN is typically 20 to 30% too narrow, by our tests."], "values": {"gap_slope_with_pressure_meV_per_GPa": 67.1, "gap_slope_with_log_volume_eV": -4.69, "least_direct_gap_slope_with_log_volume_eV": -4.69, "hydrostatic_bulk_modulus_GPa": 69.9}, "structure": {"cell": {"a": 4.011, "c": 19.63}, "sites": [["Zn", "3a", 0, 0, 0], ["Al", "3a", 0, 0, 0.496], ["As", "3a", 0, 0, 0.1234], ["Se", "3a", 0, 0, 0.6205]], "relaxed_in": "r²SCAN", "starting_structure": "a calculated one, made by putting other elements into a structure from the Materials Project or the Crystallography Open Database and relaxing it with the learned potential PET-OMat"}, "ground_state": {"method": "r²SCAN", "program": "dft", "energy_above_hull_meV_per_atom": 1, "band_gap_eV": 2.0, "magnetic_order": "none"}, "notes_on_the_results": {"notes": ["With 2% less and more volume (steps of 0.02 in ln V), and the shape and atoms relaxed, the pressure changes by +1.46 and −1.34 GPa, which is a bulk modulus of 69.9 GPa. Each 1% of volume changes a by 0.34% and c by 0.32%.", "The r²SCAN gap changes by +93 meV when squeezed and by −95 meV when stretched, so dE/d ln V is −4.69 eV and dE/dP is 67.1 meV per GPa.", "The gap stays direct, so the least direct gap has nearly the same slope."]}, "run_times": {"this_property": ["r²SCAN relaxation in a fixed cell, 5 runs (4 atoms, 500 k-points): from 8 s (1 step) to 26 s (5 steps) on 4 vCPUs (AMD EPYC), summing to 79 s.", "r²SCAN single point with band energies, 3 runs (4 atoms, 108 k-points): from 3 s (bands at 46 k-points) to 3 s (bands at 39 k-points) on 4 vCPUs (AMD EPYC), summing to 9 s.", "Together these used 5.9 vCPU-minutes."]}}